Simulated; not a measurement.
{"formula": "TlCuMnTe2", "space_group": "I-4m2", "property": "Bader charges", "method": {"name": "r²SCAN+rVV10, with Bader's analysis of the density", "program": "our DFT code", "known_error": "In our tests on over 100 crystals, our DFT code's and VASP's mean charges of an element differed by 0.01 e in the median, and by about 0.3 e at most, in perchlorates, where our DFT code's match a calculation with all the electrons."}, "notes": ["A Bader charge is not an oxidation state: in a salt it's usually smaller, and in an alloy it also counts how the atoms share the space.", "Our own script averages the atoms' charges, and gives any maximum of the density on a bond between two like atoms of a non-metal or metalloid to those atoms.", "The values leave out spin–orbit coupling.", "The remaining notes are on the crystal's structure and ground state.", "The ground state's two gaps alone don't show whether spin–orbit coupling has inverted the bands.", "Without a U, the gap in r²SCAN+rVV10 of a compound with moments on an open d shell can be several times too narrow.", "With spin–orbit coupling a gap in r²SCAN+rVV10 is usually too narrow, unless the bands are inverted, so it needn't be nearer the real one than the gap without.", "r²SCAN+rVV10 can choose the wrong magnetic order, or give one to a crystal that really has none."], "values": {"mean_charges_e": {"Tl": 0.53, "Cu": 0.15, "Mn": 0.89, "Te": -0.78}, "mean_basin_volumes_Å3": {"Tl": 30.7, "Cu": 15.8, "Mn": 14.1, "Te": 35.2}}, "structure": {"cell": {"a": 4.2, "c": 14.851}, "sites": [["Tl", "2a", 0, 0, 0], ["Cu", "2c", 0, 0.5, 0.25], ["Mn", "2d", 0, 0.5, 0.75], ["Te", "4e", 0, 0, 0.3624]], "relaxed_in": "r²SCAN+rVV10", "starting_structure": "a calculated one, made by putting other elements into a structure from the Materials Project or the Crystallography Open Database and relaxing it with the learned potential PET-OMat"}, "ground_state": {"method": "r²SCAN+rVV10", "program": "our DFT code", "energy_above_hull_meV_per_atom": 0, "magnetic_order": "antiferromagnetic"}, "run_times": {"this_property": ["Our DFT code, r²SCAN+rVV10 single point with Bader charges (10 atoms, 160 k-points, spin-polarised): 28 s on 16 vCPUs (Intel Xeon)."]}}